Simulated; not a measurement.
{"formula": "Bi3SeCl7", "space_group": "P3m1", "property": "orbital make-up of the electronic states", "method": {"name": "r²SCAN+rVV10, with Löwdin's projections of the states", "program": "our DFT code", "known_error": "In our tests on 61 crystals, our DFT code and VASP agreed within 0.05 eV on a centre and 1 point on a share nine times in ten, but another choice of orbitals often changes a share by 10 to 60% of itself, and typically moves a centre by 0.1 eV, or by 0.3 for an early metal's d and 0.7 for a metal's p."}, "notes": ["Our DFT code projects the states on free atoms' orbitals, made orthogonal by Löwdin's method, and our own script averages over energy, so counts and shares are approximate.", "A shell's centre is the mean energy of the middle 80% of its filled states, over all its element's atoms, and its marks are the means around their 10% and 90% points. Its count includes its share of the bonds, so a formally empty shell has one too.", "Energies are from the valence-band top, and states are counted down to −17 eV. A shell may have gaps between its marks, so its centre is a mean and needn't be a level. Weight in a distant band can pull a mark far out, and the centre too.", "The shares of the highest filled and the lowest empty state are means over any states that are degenerate with them. Those within 0.3 eV can differ, since a flatter band nearby can outweigh that state.", "The rest of the states lies in shells that aren't named, such as most elements' outer s, or in no orbital, as between the atoms.", "These states are calculated without spin–orbit coupling, which would split Bi 6p and Se 4p.", "The remaining notes are on the crystal's structure and ground state.", "Without spin–orbit coupling, the gap in r²SCAN+rVV10 of a compound of Pb, Bi or Po can be far wider than the real one, as it is in PbTe and Bi₂Te₃.", "With spin–orbit coupling a gap in r²SCAN+rVV10 is usually too narrow, so it needn't be nearer the real one than the gap without."], "structure": {"cell": {"a": 8.029, "c": 6.048}, "sites": [["Bi", "3d", 0.1632, 0.8368, 0], ["Se", "1a", 0, 0, 0.2746], ["Cl", "1b", "1/3", "2/3", 0.7179], ["Cl", "3d", 0.4957, 0.5043, 0.243], ["Cl", "3d", 0.8366, 0.1634, 0.7471]], "relaxed_in": "r²SCAN+rVV10", "starting_structure": "a calculated one from the Alexandria database"}, "values": {"filled_shells": {"Bi 6s": {"electrons_per_atom": 2.0, "centre_eV": -9.16, "lower_mark_eV": -12.9, "upper_mark_eV": -2.1}, "Bi 6p": {"electrons_per_atom": 1.9, "centre_eV": null, "lower_mark_eV": null, "upper_mark_eV": -1.8}, "Se 4p": {"electrons_per_atom": 4.4, "centre_eV": -1.21, "lower_mark_eV": -4.2, "upper_mark_eV": -0.1}, "Cl 3p": {"electrons_per_atom": 5.4, "centre_eV": -2.04, "lower_mark_eV": -3.7, "upper_mark_eV": -0.9}}, "shares_within_0.3_eV_of_the_valence_band_top_percent": {"Cl 3p": 49, "Se 4p": 34, "Bi 6s": 11, "Bi 6p": 4, "the rest": 1}, "shares_within_0.3_eV_of_the_conduction_band_bottom_percent": {"Bi 6p": 71, "Cl 3p": 11, "Se 4p": 5, "the rest": 14}, "shares_of_the_highest_filled_state_percent": {"Cl 3p": 48, "Se 4p": 36, "Bi 6s": 11, "Bi 6p": 3, "the rest": 1}, "shares_of_the_lowest_empty_state_percent": {"Bi 6p": 71, "Cl 3p": 11, "Se 4p": 3, "the rest": 15}}, "ground_state": {"method": "r²SCAN+rVV10", "program": "our DFT code", "energy_above_hull_meV_per_atom": 40, "magnetic_order": "none"}, "notes_on_the_results": {"notes": ["Part of Bi 6p lies far down, among the s bands, which pull its lower mark down to −13.9 eV, and can pull its centre too, which comes out at −4.32 eV, so neither is given as a value."]}, "run_times": {"this_property": ["Our DFT code, r²SCAN+rVV10 single point with density of states (11 atoms, 4×4×4 k-mesh, 576-point k-mesh for the density of states): 41 s on 16 vCPUs (Intel Xeon)."]}}